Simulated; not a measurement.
{"subject": "Diffusion of one Pd adatom on W(100)", "series": ["Adatoms on W(100), in which the adatom changes", "Pd adatoms on metals' bcc (100) faces, in which the substrate's metal changes"], "substrate": "The cell has W₉₆ and one adatom, in 12.65 × 12.65 Å at 90°, and is 23.4 Å high. It was cut from the bcc crystal (a = 3.162 Å in r²SCAN+rVV10), and its lowest 32 atoms are held. The clean slab was relaxed in each semilocal method, also from one random shake, after which it distorted by up to 0.27 Å in r²SCAN+rVV10 (which lowers the cell by 1.60 eV). Each method keeps its own lowest structure, and the others' began from r²SCAN+rVV10's. No other reconstruction was tried, whatever the real face does.", "method": {"r²SCAN+rVV10": "Plane-wave PAW in the DFT code, with a cutoff of 450 eV (the middle of a smooth one), 3 × 3 k-points centred on Γ, Gaussian smearing of 0.15 eV extrapolated to zero, and a dipole correction. Sites and saddles were run without spin, unless a test of each found a lower magnetic state. Each site and saddle is converged to 0.03 eV/Å on DFT's own forces, and each saddle's DFT curvature along its path is negative or nearly zero, unless a doubt says otherwise. Forces had an SCF tolerance of 1e-6 eV an atom, which is looser than the default. Each energy had the default, and the program's search for lower electronic states. In a magnetic slab that search keeps the order of the slab's moments.", "PBEsol": "Converged in the same way at its own lattice constant (-0.2%), with a cutoff of 420 eV. Its points began at r²SCAN+rVV10's, and it had no search of its own for other sites or paths.", "RPBE": "Converged in the same way at its own lattice constant (+1.1%), with a cutoff of 420 eV. Its points began at r²SCAN+rVV10's, and it had no search of its own for other sites or paths.", "search": "The learned potential PET-MAD-S v1.6.0, corrected to this case's 20 r²SCAN+rVV10 points, proposed the structures. From 9 unlike places it found 1 site and traced 2 paths between sites, and 3 exchanges with one surface atom, of which DFT followed the lowest if it came within about 0.6 eV of the hops. Every energy here is DFT's, but which sites a saddle joins, and the stability of each point in other directions, rest on that corrected potential. An exchange that DFT didn't follow can still end far below the adatom's lowest site.", "left_out": "The energies have no zero-point or thermal part, and no spin–orbit coupling. The cell is neutral, and the surface has no defects but those named."}, "known_errors": ["Against 87 measured barriers on flat faces, mostly of metals, r²SCAN+rVV10's median error is 26% (0.08 eV), more often too high than too low, which misses our mark of 20%. Between cases that share an adatom or a substrate and differ by over 0.1 eV, it has the right order in 169 of 186 pairs, with a mean error of 47% of the mean difference. The measurements have errors too, and those of different laboratories sometimes differ severalfold. On the 67 that all three have, the median errors are 25% in r²SCAN+rVV10, 26% in PBEsol and 19% in RPBE.", "Against 26 measured adsorption energies of metal atoms, nearly all on metals, r²SCAN+rVV10's median error is 26% (0.53 eV; always guessing the measured median gives 15%), and it binds too strongly in 21. That misses our mark of 10%.", "A harder search from other starts, begun on another potential, was made for 24 random cases of this sort. It changed none of 31 barriers by over 0.03 eV, and 2 more had a value in only one of the searches. Rearranged structures are only met by chance, and it met one over 0.1 eV below the usual search's lowest in 1 of those cases. In one its lowest site was 1.6 eV (20%) higher.", "In 15 random cases on flat metals, two more layers with a finer k-mesh and more vacuum changed barriers by a mean of 0.01 eV (2% of their mean size) and at most 0.03 eV, and adsorption energies by a mean of 0.04 eV (1% or less of their mean size) and at most 0.14 eV. In 1 case the larger cell gave no barrier. In one more the two cells' lowest sites were unlike structures, 2.8 eV apart.", "In 11 random cases on flat metals, a wider cell changed barriers by a mean of 0.01 eV (3% of their mean size) and at most 0.07 eV, and adsorption energies by a mean of 0.04 eV (1% of their mean size) and at most 0.11 eV. In one more the two cells' lowest sites were unlike structures, 1.1 eV apart."], "meanings": "An adsorption energy is from the clean slab and the free atom, and is negative where the atom binds. A barrier for hopping is the highest saddle on the lowest route that was found from the adatom's lowest site to a copy of it, less that site's energy. A structure counts as rearranged, and not as a site, if an atom of the slab has left its place, or if the adatom lies over 2 Å below where it would touch the slab from above (by covalent radii).", "doubts": ["Some of these results are doubtful; see the notes after them."], "energies_eV": {"barrier for hopping, in the easiest direction": {"r²SCAN+rVV10": 0.713, "PBEsol": 0.79, "RPBE": 0.602}, "barrier for hopping, in any other direction": {"r²SCAN+rVV10": 0.83, "PBEsol": 0.896, "RPBE": 0.648}, "adsorption energy": {"r²SCAN+rVV10": -5.29, "PBEsol": -5.312, "RPBE": -4.159}}, "agreement_between_methods": ["The barrier for hopping spans 0.188 eV among these 3 methods, or 27% of their mean size.", "The adsorption energy spans 1.153 eV among these 3 methods, or 23% of their mean size.", "They agree on the sign of each energy that more than one of them gives."], "rates_per_second": {"about": "At 25, 100, 250 and 400 °C, for crossing one copy of that saddle from the site that its barrier counts from, by transition-state theory with no tunnelling or recrossing. Every method takes r²SCAN+rVV10's prefactors, which treat the adatom alone, on a held slab, as a quantum harmonic oscillator. The prefactors haven't been checked against measurements, and an error of 0.1 eV in a barrier changes a rate 49-fold at 25 °C and 5.6-fold at 400 °C.", "hopping, in the easiest direction": {"prefactor": "1.9e12, 1.9e12, 1.9e12, 1.9e12 (from vibrations of 2.4, 3.0 and 3.9 THz at the site, and 2.9 and 4.9 THz across the saddle)", "r²SCAN+rVV10": "1.7e0, 4.5e2, 2.6e5, 8.8e6", "PBEsol": "8.5e-2, 4.1e1, 4.7e4, 2.3e6", "RPBE": "1.3e2, 1.4e4, 3.1e6, 6.0e7", "fastest_over_slowest": "1.5e3, 3.5e2, 65, 26"}, "hopping, in any other direction": {"prefactor": "1.9e12, 1.9e12, 1.9e12, 1.9e12 (from vibrations of 2.4, 3.0 and 3.9 THz at the site, and 2.6 and 5.4 THz across the saddle)", "r²SCAN+rVV10": "1.8e-2, 1.2e1, 1.9e4, 1.2e6", "PBEsol": "1.4e-3, 1.5e0, 4.5e3, 3.7e5", "RPBE": "2.1e1, 3.4e3, 1.1e6, 2.7e7", "fastest_over_slowest": "1.6e4, 2.2e3, 2.4e2, 72"}}, "routes_in_r²SCAN+rVV10": {"barrier for hopping, in the easiest direction": "On the corrected potential the route has 2 moves, of 2.7 and 2.7 Å, and advances by (3.2, 3.2) Å.", "barrier for hopping, in any other direction": "On the corrected potential the route has 2 moves, of 2.7 and 3.7 Å, and advances by (-3.2, 3.2) Å."}, "sites_and_saddles_in_r²SCAN+rVV10": {"lowest site": {"place": "a fourfold hollow", "nearest_neighbours_A": "1 W at 2.62, 2 W at 2.74, 1 W at 2.79, 1 W at 3.02", "height_over_the_clean_slab's_outermost_atom_A": 1.51, "most_displaced_atom_of_the_slab": "W, by 0.04 Å", "adatom's_Bader_charge_e": -0.68, "adatom's_Hirshfeld_moment_muB": 0.0, "cell's_moment_muB": 13.49, "change_in_the_work_function_eV": 0.01, "atoms_around_the_adatom_A": "Pd 0.00 0.00 0.00; W -1.53 1.53 -1.48; W -1.12 -2.00 -1.49; W 2.00 1.12 -1.49; W 1.65 -1.65 -1.51; W 0.22 -0.22 -3.00; W -2.89 -0.27 -2.99; W 0.27 2.89 -2.99"}, "saddle of the hop in the easiest direction": {"energy_over_the_lowest_site_eV": 0.713, "place": "a bridge", "nearest_neighbours_A": "2 W at 2.53", "height_over_the_clean_slab's_outermost_atom_A": 1.93, "most_displaced_atom_of_the_slab": "W, by 0.13 Å", "adatom's_Bader_charge_e": -0.55, "adatom's_Hirshfeld_moment_muB": 0.0, "cell's_moment_muB": 0.25, "change_in_the_work_function_eV": -0.07, "adatom's_rough_share_of_the_motion_along_the_path": 0.97, "atoms_around_the_adatom_A": "Pd 0.00 0.00 0.00; W 0.16 -1.65 -1.91; W -0.16 1.65 -1.91; W -2.88 1.38 -1.90; W 2.88 -1.38 -1.90; W 1.57 0.03 -3.47; W -1.57 -0.03 -3.47; W -3.32 -1.40 -1.93; W 3.32 1.40 -1.93"}, "saddle of the hop in another direction": {"energy_over_the_lowest_site_eV": 0.83, "place": "a bridge", "nearest_neighbours_A": "2 W at 2.51", "height_over_the_clean_slab's_outermost_atom_A": 2.09, "most_displaced_atom_of_the_slab": "W, by 0.06 Å", "adatom's_Bader_charge_e": -0.56, "adatom's_Hirshfeld_moment_muB": 0.0, "cell's_moment_muB": 0.12, "change_in_the_work_function_eV": -0.09, "adatom's_rough_share_of_the_motion_along_the_path": 0.97, "atoms_around_the_adatom_A": "Pd 0.00 0.00 0.00; W 0.16 1.42 -2.06; W -0.16 -1.42 -2.06; W -1.60 0.02 -3.58; W 1.60 -0.02 -3.58; W 2.92 1.75 -2.08; W -2.92 -1.76 -2.08"}}, "clean_surface": {"work_function_eV": {"r²SCAN+rVV10": 4.43, "PBEsol": 4.42, "RPBE": 4.17}, "top_layer's_d_band_centre_from_the_Fermi_level_eV": {"r²SCAN+rVV10": {"W": 0.11}}, "largest_Hirshfeld_moment_of_an_atom_muB": {"r²SCAN+rVV10": 0.47, "PBEsol": 0.0, "RPBE": 0.0}}, "free_atom": {"moment_muB": {"r²SCAN+rVV10": 0.0, "PBEsol": 0.0, "RPBE": 0.0}}, "notes_on_the_results": {"doubts": ["For the clean slab, the program warned in r²SCAN+rVV10 that a lower electronic state was seen but not reached.", "The clean slab is magnetic in r²SCAN+rVV10 (up to 0.47 μB on an atom), but not in PBEsol and RPBE. That magnetism may be an error of the functional, which its values then carry."]}, "run_times": ["r²SCAN+rVV10 relaxation of a bulk metal in the DFT code (1 atoms): 9 s on 8 vCPUs (AMD EPYC).", "r²SCAN+rVV10 relaxation of a clean slab (96 atoms): 1,709 s on 16 vCPUs (AMD EPYC).", "search for sites and paths on the learned potential PET-MAD-S v1.6.0 (97 atoms): 279 s on 8 vCPUs (AMD EPYC).", "r²SCAN+rVV10 single points that steer the search in the DFT code, 6 runs (97 atoms): 19 to 22 s each on one H100.", "search for sites and paths on the learned potential PET-MAD-S v1.6.0, corrected to the DFT points so far, 3 runs (97 atoms): 176 to 303 s each on 8 vCPUs (AMD EPYC, Intel Xeon).", "r²SCAN+rVV10 points that settle a minimum, and its search for lower states, in the DFT code (97 atoms): 324 s on one H100.", "r²SCAN+rVV10 points that settle a saddle, and its search for lower states, in the DFT code, 2 runs (97 atoms): 243 to 351 s each on one H100.", "r²SCAN+rVV10 single point of a clean slab, with the search for lower states, in the DFT code (96 atoms): 4,902 s on 16 vCPUs (AMD EPYC).", "r²SCAN+rVV10 states of a free atom in the DFT code (1 atoms): 108 s on 8 vCPUs (AMD EPYC).", "r²SCAN+rVV10 single points for the adatom's vibrations in the DFT code, 3 runs (97 atoms): 54 to 60 s each on one H100.", "PBEsol relaxation of a bulk metal in the DFT code (1 atoms): 8 s on 8 vCPUs (AMD EPYC).", "PBEsol relaxation of a clean slab, 2 runs (96 atoms): 51 to 537 s each on 16 vCPUs (AMD EPYC).", "PBEsol single point of a clean slab, with the search for lower states, in the DFT code (96 atoms): 509 s on 16 vCPUs (AMD EPYC).", "PBEsol states of a free atom in the DFT code (1 atoms): 14 s on 8 vCPUs (AMD EPYC).", "PBEsol points that settle a minimum, and its search for lower states, in the DFT code (97 atoms): 51 s on one H100.", "PBEsol points that settle a saddle, and its search for lower states, in the DFT code, 2 runs (97 atoms): 50 to 51 s each on one H100.", "RPBE relaxation of a bulk metal in the DFT code (1 atoms): 7 s on 8 vCPUs (AMD EPYC).", "RPBE relaxation of a clean slab, 2 runs (96 atoms): 40 to 506 s each on 16 vCPUs (AMD EPYC).", "RPBE single point of a clean slab, with the search for lower states, in the DFT code (96 atoms): 444 s on 16 vCPUs (AMD EPYC).", "RPBE states of a free atom in the DFT code (1 atoms): 18 s on 8 vCPUs (AMD EPYC).", "RPBE points that settle a minimum, and its search for lower states, in the DFT code (97 atoms): 56 s on one H100.", "RPBE points that settle a saddle, and its search for lower states, in the DFT code, 2 runs (97 atoms): 44 to 46 s each on one H100."]}